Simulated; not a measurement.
{"formula": "Tl2CdGeTe4", "space_group": "I-42m", "property": "electronic permittivity and Born charges", "method": {"name": "HSE06 perturbation theory, with the ions held, on the structure from r²SCAN+rVV10", "program": "dft", "known_error": "In our tests of HSE06 on 19 crystals without moments, the electronic permittivity was typically 2% from the measured one, and at worst 35% too low."}, "notes": ["The structure's stability wasn't tested in HSE06.", "The values leave out spin–orbit coupling."], "caution": "Some of these results are doubtful; see the notes after them.", "values": {"electronic_permittivity": null, "refractive_index": null, "principal_refractive_indices": null, "birefringence": null, "reflectance_below_the_gap": null, "electronic_polarisability_Å3_per_formula_unit": null, "electronic_permittivity_tensor": null, "born_charges_e": null}, "structure": {"cell": {"a": 8.443, "c": 7.102}, "sites": [["Tl", "4c", 0, 0.5, 0], ["Cd", "2a", 0, 0, 0], ["Ge", "2b", 0, 0, 0.5], ["Te", "8i", 0.174, 0.174, 0.2753]], "relaxed_in": "r²SCAN+rVV10", "starting_structure": "a measured one from the Crystallography Open Database"}, "ground_state": {"method": "r²SCAN+rVV10", "program": "dft", "energy_above_hull_meV_per_atom": 0, "magnetic_order": "none"}, "notes_on_the_results": {"notes": ["The numbers that follow are only as calculated, and are too unsure to count as results. The response to a field didn't converge with the k-points of our usual mesh, and no finer one was run.", "Electronic permittivity ε∞, with the ions held: 9.86 in the plane of a and b and 10.52 along c, with a mean of 10.08. Well below the gap and above the vibrations, the mean gives a refractive index of 3.174, and the birefringence is 0.104, with the higher index for a field along c.", "Born charges in e, as means over directions: Tl +2.45 (principal values +2.04, +2.34 and +2.99), Cd +2.36 (principal values +1.79, +1.79 and +3.50), Ge +2.46 (principal values +2.11, +2.11 and +3.17), Te −2.43 (principal values −2.79, −2.46 and −2.05).", "Where the gap without exact exchange is narrow or closed, as it is here, HSE06's electronic permittivity can be far off.", "The remaining notes are on the crystal's structure and ground state.", "In r²SCAN+rVV10, a gap as narrow as this crystal's is often half the real one, or less."]}, "run_times": {"this_property": ["HSE06 single point (8 atoms, 32 k-points): 22 s on 16 vCPUs (AMD EPYC).", "HSE06 DFPT permittivity and Born charges with their ground state (8 atoms, 32 k-points): 7.6 min on 32 vCPUs (AMD EPYC).", "Together these used 4.2 vCPU-hours."]}}